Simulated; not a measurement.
{"material": "amorphous Si₅₉Y₄₁ oxynitride with 23% N", "family": "silicate, aluminate and oxynitride glasses", "design": {"Al": 0, "Mg": 0, "Sr": 0, "La": 0, "Y": 41, "Sc": 0, "Ta": 0, "Ti": 0, "nitrogen": 23}, "nominal_atomic_percent": {"Si": 22.61, "Y": 15.71, "O": 47.5, "N": 14.19}, "method": "A learned potential (a NEP fitted to r²SCAN) cooled 16 melts of about 401 atoms from 3941 K at 7 K/ps in LAMMPS. Anions were kept from pairing in the melts, and any percentage of N in the name is of the anions. The densities and neighbours are the potential's, at 300 K, over the 16 that stayed amorphous. The mean coordination counts the anions around a cation, which lie within 2.1 Å of Si and 3 Å of Y, or 0.1 Å more for nitrogen. The neighbours are counted in the same way. The rest are means over small cells, which the potential quenched faster. r²SCAN in the DFT code relaxed the atoms without spin, in a cell whose volume the potential had set, and HSE06 was run on the result. A gap lies between a cell's highest filled and lowest empty levels at Γ, so tail and defect states count. The formation energy is from the elements' crystals and O₂ and N₂ molecules, with no correction. The quench is many orders of magnitude faster than any real melt's, and the glass has no hydrogen or pores, so a deposited film may be denser or lighter. This composition may crystallise, unmix or lose nitrogen when it is really melted.", "check_against_measurements": {"summary": "This method's density was compared with 56 measurements on bulk silicate, aluminate and oxynitride glasses, of which 23 were new after the potential's last refit. It was 4% low on average and 11% low at worst, in the only glass with Ta, and a change between two glasses was off by 3.7% (root mean square). Only one glass had Ti, and every one with nitrogen also had Mg, Sr, Sc, Y or La. The number density is the same quantity over the known mean mass, so it has the same errors. No deposited film was compared, and nor was any gap, formation energy or coordination number.", "properties": {"density": {"bar": "met", "least_change_taken_as_resolved": "8%"}, "number density": {"bar": "met", "least_change_taken_as_resolved": "8%"}}}, "density_g_per_cm3": {"mean": 3.76, "standard_error": 0.013}, "atoms_per_nm3": {"mean": 75.757, "standard_error": 0.259}, "mean_coordination": {"mean": 5.071, "standard_error": 0.011}, "formation_energy_ev_per_atom": {"mean": -2.825, "standard_error": 0.012}, "r2scan_gap_ev": {"mean": 3.834, "standard_error": 0.072}, "hse06_gap_ev": {"mean": 4.736, "standard_error": 0.08}, "each_glass_density_g_per_cm3": [3.738, 3.705, 3.802, 3.771, 3.665, 3.686, 3.777, 3.798, 3.782, 3.856, 3.706, 3.8, 3.793, 3.766, 3.809, 3.712], "neighbours": {"Si": {"O": {"number": 2.612, "distance_angstrom": 1.65}, "N": {"number": 1.395, "distance_angstrom": 1.719}}, "Y": {"O": {"number": 5.388, "distance_angstrom": 2.376}, "N": {"number": 1.217, "distance_angstrom": 2.509}}}, "small_cells": {"asked": 6, "relaxed": 6, "with_hse06": 6, "whose_relaxation_ended_early": 0, "with_crystalline_order": 0}, "run_times": ["a learned potential's quench at 7 K/ps in LAMMPS, 4 melts to a run, 4 runs (399 to 402 atoms): 3,577 to 4,569 s each on 4 vCPUs (AMD EPYC).", "a learned potential's quench of 6 small cells in LAMMPS (81 atoms): 302 s on 4 vCPUs (AMD EPYC).", "r²SCAN relaxation, 6 runs (78 to 81 atoms): 28 to 130 s each on 16 vCPUs (AMD EPYC, Intel Xeon).", "r²SCAN single point, 6 runs (78 to 81 atoms): 7 to 13 s each on 16 vCPUs (AMD EPYC, Intel Xeon).", "HSE06 single point, 6 runs (78 to 81 atoms): 14 to 35 s each on 16 vCPUs (AMD EPYC, Intel Xeon)."]}